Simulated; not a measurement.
{"formula": "Ni2IrTe6", "space_group": "C2/m", "property": "Mössbauer parameters", "of": {"nucleus": "193Ir"}, "method": {"name": "r²SCAN+rVV10", "program": "dft", "known_error": "These runs use's own PAW data, which differ from the ground state's."}, "notes": ["Spin–orbit coupling is left out, which can move the gradients at and beside Ir and Te. In our tests it moved some heavy elements' by next to nothing, and Bi's in Bi₂Se₃ by over half."], "values": {"sites": {"Ir": {"isomer_shift_mm_per_s": -0.51, "quadrupole_splitting_mm_per_s": 1.66, "Vzz_1e21_V_per_m2": 10.6, "asymmetry": 0.36, "Vzz_axis": "at 68° to its shortest bond (to Te)"}}}, "structure": {"cell": {"a": 20.226, "b": 3.906, "c": 5.317, "beta": 90.69}, "sites": [["Ni", "4i", 0.3321, 0, 0.0053], ["Ir", "2a", 0, 0, 0], ["Te", "4i", 0.1148, 0, 0.2378], ["Te", "4i", 0.2208, 0, 0.7606], ["Te", "4i", 0.4449, 0, 0.2605]], "relaxed_in": "r²SCAN+rVV10", "starting_structure": "a calculated one from the Alexandria database"}, "ground_state": {"method": "r²SCAN+rVV10", "program": "dft", "energy_above_hull_meV_per_atom": 3, "magnetic_order": "none"}, "notes_on_the_results": {"notes": ["The parameters are for atoms at rest. Velocities are for the γ ray of 73 keV. The splitting has the sign of eQVzz, for the ground level's tabulated quadrupole moment Q of +751 mb (Stone, IAEA, INDC(NDS)-0833, 2021).", "By Löwdin's projections in the DFT code, Ir's d orbitals hold 8.14 electrons, and dxy + dx²−y² − (dxz + dyz)/2 − dz² is +0.02, with z along the axis of Vzz. These counts move charge from anions to cations, so they compare only between sites with like neighbours, and to about 0.03 electron. A positive imbalance makes Vzz more positive, but uneven p orbitals, which aren't counted, often outweigh it.", "The isomer shift is against Ir metal, from the density at the nucleus by a straight line that is fitted to the measured shifts of 7 sites. So few sites make the known error itself unsure, and five of them are complex ions, which we calculated in salts of our own choice."]}, "run_times": {"this_property": ["r²SCAN+rVV10 single point with electric field gradients (9 atoms, 1,980 k-points): 77 s on 16 vCPUs (Intel Xeon).", "r²SCAN+rVV10 single point with electric field gradients on a coarser k-mesh as a check (9 atoms, 960 k-points): 2.8 min on 4 vCPUs (Intel Xeon).", "r²SCAN+rVV10 single point (9 atoms, 450 k-points): 25 s on 16 vCPUs (AMD EPYC).", "Together these used 38 vCPU-minutes."]}}